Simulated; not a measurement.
{"material": "VIr₃ on AlGaN₂(0001)", "family": "contacts to nitride semiconductors", "design": {"semiconductor": "AlGaN2", "face": "(0001)", "contact": "VIr3"}, "name": "VIr₃ on AlGaN₂(0001)", "semiconductor": "AlGaN2", "semiconductor_face": "(0001)", "contact": "VIr3", "contact_structure": "relaxed from COD 1538096", "contact_space_group": "Pm-3m", "spin": "none, so any magnetic order is left out", "terminating_element": null, "segregated_element": null, "method": "Periodic cells of alternating semiconductor and contact, each with two interfaces and its own orientation of the contact, which takes the strain. The learned potential PET-MAD chose each cell's endings and arrangement. Our DFT code then relaxed all but the semiconductor's middle in r²SCAN (PAW, 480 eV). A barrier joins r²SCAN's Fermi level to the bulk's HSE06 band edges through the electrostatic potential in that middle, with spin–orbit coupling in the valence edge. It is the named face's, and the interface energy is the mean of that face's and the opposite one's. The interface energy is against the bulk semiconductor and the strained contact, whose strain energy is the learned potential's, at the chemical potentials given, which are in the middle of any range that is left free, and against the pure element for any added atoms. That with no reservoir has each cell at the potentials that favour it least, of those that the two crystals allow with the difference between the two mixed elements held as given. A relaxation has settled once its forces are under 0.12 eV/Å and the next step promises under 0.03 eV, or once they are under 0.35 eV/Å and two steps have gained under 0.03 eV.", "check_against_measurements": {"summary": "This method failed its comparison with measurements on such contacts. Against published electron barriers of 13 contacts on GaN and AlN, it was 1.16 eV off (root mean square), though studies of n-type and p-type layers differ by more than that among themselves. Within one study, the difference between two contacts was 1.00 eV off, which is worse than the 0.42 eV of predicting none. AlGaN₂, BN, most compounds and interface energies are unchecked. That comparison came before the search was made to favour stoichiometric faces, and a rerun of most of its cases was still worse than predicting none. The calculated gaps of GaN and AlN are 3.15 and 5.61 eV, against a measured 3.43 (Liu et al., MRS Proceedings) and 6.02 (Physical Review B 82, 075208, 2010). So these values are this method's, and aren't known to be a real contact's.", "properties": {}}, "notes": ["across this face the ordered alloy is a stack of pure planes, and each face is tried with only three of its four endings, so which parent compound's layer the contact meets, and a surplus of up to a plane, needn't be a preference", "on this polar face the barrier is rough, as the potential's slope in the semiconductor's middle is followed in a straight line to the face", "every interface is clean and at 0 K; the search lets the outer 3 to 4 Å of each crystal mix, which for a reactive metal can take up most or all of the contact, as that may be only 11 Å thick", "the search is short and can miss the lowest arrangement, and the barriers have no image lowering or band bending", "the k-mesh is shifted to leave out the zone's centre, so states at a band's very edge aren't sampled; a negative barrier means that the Fermi level lies in the band, and its size is rough", "VASP supplied the band edges' small steps from the k-mesh to the true extrema, and the spin–orbit shift", "the two mixed elements' chemical potentials differ as the energies of formation of AlN and GaN do, or as nearly as the contact allows", "in choosing the cells, any more or less N than a stoichiometric face has was priced at whichever end of the semiconductor's range of chemical potentials favours it least", "AlGaN₂ is an ordered crystal, which stands for the alloy with equal parts", "the search could add or remove outer atoms, so the element that meets the contact needn't be the one that usually ends this face"], "electron_barrier_eV": 2.58, "hole_barrier_eV": 1.61, "hse06_band_gap_eV": 4.18, "interface_energy_J_per_m2": 2.32, "interface_energy_with_no_reservoir_J_per_m2": 2.35, "values_are": "means over the cells", "cells_without_a_result": 0, "barrier_standard_error_eV": 0.19, "barrier_standard_error_is": "from the 0.27 eV by which such a contact's cells usually scatter", "chemical_potentials_against_the_elements_eV": {"Al": -2.6, "Ga": -0.65, "N": -0.65, "V": -1.07, "Ir": -0.36}, "cells": [{"contact_face": "(111)", "contact_strains_percent": [1.1, 1.1], "area_angstrom2": 25.7, "formula": "Al12Ga15Ir21N27V7", "electron_barrier_eV": 2.54, "hole_barrier_eV": 1.64, "interface_energy_J_per_m2": 2.28, "rough_electron_barrier_at_the_opposite_face_eV": 1.74, "k_mesh": [6, 6, 1], "largest_force_eV_per_angstrom": 0.069, "relaxation_settled": true, "thickest_mixed_layer_angstrom": 0.0, "contact_atoms": 28, "contact_atoms_over_3.6_angstrom_from_the_semiconductors": 20, "structure_from_the_learned_potential": {"lattice_angstrom": [[0.0, 5.448, 0.0], [-4.718, -2.724, 0.0], [-1.574, -1.109, 38.652]], "species": ["V", "Ir", "Ir", "Ir", "Ir", "Ir", "Ir", "V", "N", "N", "N", "Ga", "Ga", "Ga", "N", "N", "N", "Al", "Al", "Al", "N", "N", "N", "Ga", "Ga", "Ga", "N", "N", "N", "Al", "Al", "Al", "N", "N", "N", "Ga", "Ga", "Ga", "N", "N", "N", "Al", "Al", "Al", "N", "N", "N", "Ga", "Ga", "Ga", "N", "N", "N", "Al", "Al", "Al", "N", "N", "N", "Ga", "Ga", "Ga", "V", "Ir", "Ir", "Ir", "Ir", "Ir", "Ir", "V", "V", "Ir", "Ir", "Ir", "V", "Ir", "Ir", "Ir", "V", "Ir", "Ir", "Ir"], "cartesian_positions_angstrom": [[-3.128, -1.634, -14.636], [-0.724, 2.413, -14.708], [-0.869, -0.311, -14.704], [-3.154, 1.175, -14.693], [-4.7, -1.802, -12.585], [-2.532, -0.194, -12.551], [-2.186, 2.536, -12.547], [-4.706, 1.166, -12.605], [-4.707, 2.684, -10.589], [-3.138, 0.005, -10.497], [-1.591, 2.747, -10.498], [-0.006, 1.81, -9.886], [-1.573, -0.897, -9.845], [-3.14, 1.82, -9.842], [-0.001, 1.812, -7.921], [-1.565, 4.542, -7.893], [-3.152, 1.816, -7.892], [-1.571, 2.722, -7.319], [-3.148, -0.002, -7.319], [-0.0, 0.004, -7.309], [-3.148, -0.001, -5.432], [-0.001, 0.003, -5.426], [-1.572, 2.724, -5.432], [-4.719, -0.906, -4.754], [-1.574, 4.54, -4.757], [-3.146, 1.816, -4.757], [-4.718, -0.908, -2.798], [-1.573, 4.54, -2.798], [-3.145, 1.816, -2.798], [-3.145, 0.0, -2.226], [0.0, 0.0, -2.226], [-1.573, 2.724, -2.226], [-3.145, 0.0, -0.334], [0.0, 0.0, -0.334], [-1.573, 2.724, -0.334], [-4.718, -0.908, 0.334], [-1.573, 4.54, 0.334], [-3.145, 1.816, 0.334], [-4.718, -0.908, 2.3], [-1.573, 4.54, 2.3], [-3.145, 1.816, 2.3], [-3.145, 0.0, 2.872], [0.0, 0.0, 2.872], [-1.573, 2.724, 2.872], [-3.146, 0.001, 4.772], [-0.001, 0.001, 4.768], [-1.574, 2.725, 4.761], [-4.724, -0.906, 5.431], [-1.571, 4.536, 5.431], [-3.143, 1.821, 5.431], [-1.568, 4.53, 7.395], [-0.011, 1.819, 7.394], [-3.14, 1.825, 7.394], [-3.146, 0.001, 7.936], [-0.0, 0.002, 7.961], [-1.574, 2.725, 7.995], [-3.148, 0.002, 9.802], [-0.001, 0.002, 9.85], [-1.575, 2.724, 9.938], [-1.59, -0.875, 10.566], [-3.167, 1.787, 10.569], [-4.683, -0.908, 10.569], [-1.574, 2.719, 13.056], [-1.597, -0.037, 13.002], [-3.946, -1.333, 13.001], [-3.895, 1.351, 13.003], [-0.781, 1.361, 15.157], [-0.794, 4.084, 15.158], [-3.147, 2.71, 15.159], [-3.143, -0.008, 15.062], [0.005, 5.444, 17.388], [-2.354, 1.355, 17.354], [-0.003, 2.725, 17.354], [-2.366, -1.372, 17.354], [-1.57, 2.712, 19.547], [-3.926, -1.371, 19.547], [-1.574, 0.003, 19.549], [-3.942, 1.352, 19.549], [-3.139, 0.013, 21.699], [-0.803, 4.085, 21.742], [-3.145, 2.705, 21.742], [-0.779, 1.368, 21.743]]}, "structure_relaxed_in_r2scan": {"lattice_angstrom": [[0.0, 5.448, 0.0], [-4.718, -2.724, 0.0], [-1.574, -1.087, 38.61]], "species": ["V", "Ir", "Ir", "Ir", "Ir", "Ir", "Ir", "V", "N", "N", "N", "Ga", "Ga", "Ga", "N", "N", "N", "Al", "Al", "Al", "N", "N", "N", "Ga", "Ga", "Ga", "N", "N", "N", "Al", "Al", "Al", "N", "N", "N", "Ga", "Ga", "Ga", "N", "N", "N", "Al", "Al", "Al", "N", "N", "N", "Ga", "Ga", "Ga", "N", "N", "N", "Al", "Al", "Al", "N", "N", "N", "Ga", "Ga", "Ga", "V", "Ir", "Ir", "Ir", "Ir", "Ir", "Ir", "V", "V", "Ir", "Ir", "Ir", "V", "Ir", "Ir", "Ir", "V", "Ir", "Ir", "Ir"], "cartesian_positions_angstrom": [[-3.126, -1.643, -14.584], [-0.713, 2.423, -14.69], [-0.84, -0.328, -14.689], [-3.153, 1.158, -14.684], [-4.705, -1.804, -12.581], [-2.509, -0.204, -12.56], [-2.196, 2.524, -12.557], [-4.7, 1.141, -12.586], [-4.71, 2.702, -10.565], [-3.136, 0.01, -10.492], [-1.591, 2.748, -10.483], [-0.004, 1.814, -9.884], [-1.576, -0.893, -9.848], [-3.14, 1.827, -9.847], [-0.001, 1.816, -7.911], [-1.567, 4.545, -7.887], [-3.152, 1.819, -7.887], [-1.572, 2.725, -7.319], [-3.148, 0.001, -7.316], [-0.0, 0.006, -7.308], [-3.147, 0.0, -5.427], [-0.0, 0.004, -5.422], [-1.572, 2.724, -5.429], [-4.719, -0.906, -4.754], [-1.573, 4.541, -4.757], [-3.145, 1.817, -4.757], [-4.718, -0.908, -2.798], [-1.573, 4.54, -2.798], [-3.145, 1.816, -2.798], [-3.145, 0.0, -2.226], [0.0, 0.0, -2.226], [-1.573, 2.724, -2.226], [-3.145, 0.0, -0.334], [0.0, 0.0, -0.334], [-1.573, 2.724, -0.334], [-4.718, -0.908, 0.334], [-1.573, 4.54, 0.334], [-3.145, 1.816, 0.334], [-4.718, -0.908, 2.3], [-1.573, 4.54, 2.3], [-3.145, 1.816, 2.3], [-3.145, 0.0, 2.872], [0.0, 0.0, 2.872], [-1.573, 2.724, 2.872], [-3.147, -0.002, 4.768], [-0.002, -0.002, 4.765], [-1.575, 2.722, 4.758], [-4.726, -0.909, 5.43], [-1.573, 4.532, 5.43], [-3.144, 1.818, 5.43], [-1.574, 4.525, 7.391], [-0.014, 1.814, 7.391], [-3.143, 1.818, 7.391], [-3.15, -0.006, 7.943], [-0.005, -0.005, 7.959], [-1.577, 2.719, 8.001], [-3.152, -0.008, 9.81], [-0.007, -0.008, 9.844], [-1.579, 2.717, 9.937], [-1.592, -0.883, 10.565], [-3.175, 1.78, 10.565], [-4.691, -0.922, 10.567], [-1.573, 2.722, 13.061], [-1.58, -0.041, 13.002], [-3.95, -1.324, 13.003], [-3.88, 1.373, 13.003], [-0.781, 1.371, 15.164], [-0.781, 4.083, 15.164], [-3.13, 2.728, 15.168], [-3.13, 0.003, 15.021], [0.011, 5.457, 17.363], [-2.352, 1.363, 17.341], [0.003, 2.728, 17.349], [-2.356, -1.363, 17.348], [-1.558, 2.727, 19.527], [-3.919, -1.357, 19.538], [-1.568, 0.007, 19.538], [-3.932, 1.356, 19.537], [-3.133, 0.021, 21.673], [-0.79, 4.093, 21.719], [-3.13, 2.714, 21.718], [-0.771, 1.377, 21.719]]}}, {"contact_face": "(100)", "contact_strains_percent": [1.1, -2.7], "area_angstrom2": 42.8, "formula": "Al20Ga25Ir35N45V12", "electron_barrier_eV": 2.61, "hole_barrier_eV": 1.57, "interface_energy_J_per_m2": 2.35, "rough_electron_barrier_at_the_opposite_face_eV": 1.31, "k_mesh": [6, 4, 1], "largest_force_eV_per_angstrom": 0.105, "relaxation_settled": true, "thickest_mixed_layer_angstrom": 0.0, "contact_atoms": 47, "contact_atoms_over_3.6_angstrom_from_the_semiconductors": 36, "structure_from_the_learned_potential": {"lattice_angstrom": [[0.0, 5.448, 0.0], [-7.864, -2.724, 0.0], [2.662, -0.046, 38.692]], "species": ["Ir", "Ir", "Ir", "Ir", "Ir", "Ir", "V", "V", "V", "Ir", "Ir", "N", "N", "N", "N", "N", "Ga", "Ga", "Ga", "Ga", "Ga", "N", "N", "N", "N", "N", "Al", "Al", "Al", "Al", "Al", "N", "N", "N", "N", "N", "Ga", "Ga", "Ga", "Ga", "Ga", "N", "N", "N", "N", "N", "Al", "Al", "Al", "Al", "Al", "N", "N", "N", "N", "N", "Ga", "Ga", "Ga", "Ga", "Ga", "N", "N", "N", "N", "N", "Al", "Al", "Al", "Al", "Al", "N", "N", "N", "N", "N", "Ga", "Ga", "Ga", "Ga", "Ga", "N", "N", "N", "N", "N", "Al", "Al", "Al", "Al", "Al", "N", "N", "N", "N", "N", "Ga", "Ga", "Ga", "Ga", "Ga", "Ir", "Ir", "Ir", "Ir", "Ir", "Ir", "V", "V", "V", "Ir", "Ir", "Ir", "Ir", "Ir", "Ir", "Ir", "Ir", "Ir", "V", "V", "V", "Ir", "Ir", "Ir", "Ir", "Ir", "Ir", "Ir", "Ir", "Ir", "V", "V", "V", "Ir", "Ir", "Ir"], "cartesian_positions_angstrom": [[-5.508, 1.379, -14.376], [-5.506, -1.344, -14.38], [-2.876, 1.359, -14.175], [-0.276, 1.357, -14.174], [-0.279, 4.112, -14.164], [-2.874, 4.11, -14.164], [-1.574, 2.723, -12.52], [-3.983, 0.021, -12.407], [-7.023, 2.746, -12.409], [-6.642, 0.014, -12.427], [-4.374, 2.742, -12.425], [-3.198, -0.006, -10.62], [-7.811, 2.718, -10.62], [-1.574, 2.71, -10.567], [-4.717, 2.724, -10.386], [-6.293, -0.0, -10.388], [-1.573, 4.555, -9.967], [-3.135, 1.798, -9.869], [-0.012, 1.798, -9.869], [-6.286, 1.802, -9.785], [-4.724, -0.921, -9.784], [-1.573, 4.548, -7.987], [-3.136, 1.807, -7.915], [-0.01, 1.807, -7.915], [-6.299, 1.819, -7.861], [-4.71, -0.905, -7.86], [-1.573, 2.732, -7.338], [-3.131, 0.0, -7.312], [-0.015, 0.001, -7.313], [-4.71, 2.717, -7.295], [-6.3, -0.007, -7.295], [-6.296, -0.004, -5.422], [-3.138, 0.0, -5.434], [-4.715, 2.721, -5.422], [-0.01, 0.0, -5.435], [-1.574, 2.733, -5.452], [-7.871, -0.907, -4.754], [-4.716, -0.907, -4.753], [-6.295, 1.817, -4.753], [-1.574, 4.539, -4.748], [-3.14, 1.817, -4.754], [-7.864, -0.908, -2.798], [-4.718, -0.908, -2.798], [-6.291, 1.816, -2.798], [-1.573, 4.54, -2.798], [-3.145, 1.816, -2.798], [-6.291, 0.0, -2.226], [-3.145, 0.0, -2.226], [-4.718, 2.724, -2.226], [0.0, 0.0, -2.226], [-1.573, 2.724, -2.226], [-6.291, 0.0, -0.334], [-3.145, 0.0, -0.334], [-4.718, 2.724, -0.334], [0.0, 0.0, -0.334], [-1.573, 2.724, -0.334], [-7.864, -0.908, 0.334], [-4.718, -0.908, 0.334], [-6.291, 1.816, 0.334], [-1.573, 4.54, 0.334], [-3.145, 1.816, 0.334], [-7.864, -0.908, 2.3], [-4.718, -0.908, 2.3], [-6.291, 1.816, 2.3], [-1.573, 4.54, 2.3], [-3.145, 1.816, 2.3], [-6.291, 0.0, 2.872], [-3.145, 0.0, 2.872], [-4.718, 2.724, 2.872], [0.0, 0.0, 2.872], [-1.573, 2.724, 2.872], [-6.291, 0.002, 4.766], [-3.148, 0.001, 4.765], [-4.72, 2.725, 4.766], [0.0, 0.001, 4.764], [-1.574, 2.724, 4.768], [-7.861, -0.908, 5.43], [-4.719, -0.907, 5.433], [-6.291, 1.817, 5.433], [-1.573, 4.543, 5.425], [-3.149, 1.816, 5.43], [-1.571, 4.544, 7.386], [-3.149, 1.814, 7.394], [-6.291, 1.816, 7.398], [-4.717, -0.907, 7.398], [-7.86, -0.91, 7.394], [-1.572, 2.728, 7.944], [-3.142, -0.003, 7.966], [-0.001, 5.445, 7.967], [-6.288, 0.002, 7.972], [-4.721, 2.726, 7.972], [-1.573, 2.728, 9.826], [-6.29, 0.005, 9.869], [-3.139, -0.008, 9.867], [-4.72, 2.728, 9.87], [-0.005, 5.44, 9.87], [-3.14, 1.828, 10.53], [-0.006, 1.83, 10.533], [-4.705, -0.897, 10.589], [-6.304, 1.824, 10.601], [-1.571, 4.518, 10.601], [-0.221, 4.076, 12.946], [-2.843, 4.079, 12.952], [-5.459, 1.328, 13.004], [-5.467, -1.397, 13.01], [-2.847, 1.349, 13.024], [-0.216, 1.35, 13.031], [-6.764, -0.023, 14.714], [-4.163, 2.694, 14.717], [-1.53, -0.087, 14.75], [-1.536, 2.722, 14.81], [-6.784, 2.658, 14.828], [-4.143, -0.061, 14.828], [-5.463, 1.314, 16.759], [-2.843, 4.05, 16.773], [-0.226, 1.33, 16.742], [-0.224, 4.046, 16.77], [-5.465, -1.408, 16.759], [-2.841, 1.329, 16.75], [-6.773, -0.048, 18.612], [-4.155, 2.678, 18.594], [-1.533, -0.029, 18.59], [-6.779, 2.69, 18.656], [-4.151, -0.035, 18.672], [-1.538, 2.686, 18.674], [-5.473, 1.336, 20.581], [-2.845, 4.052, 20.607], [-0.218, 1.32, 20.583], [-0.217, 4.056, 20.584], [-5.472, -1.403, 20.583], [-2.844, 1.326, 20.609], [-6.775, -0.037, 22.375], [-4.129, 2.688, 22.449], [-1.557, -0.038, 22.451], [-6.779, 2.687, 22.556], [-4.211, -0.031, 22.5], [-1.482, 2.69, 22.5]]}, "structure_relaxed_in_r2scan": {"lattice_angstrom": [[0.0, 5.448, 0.0], [-7.864, -2.724, 0.0], [2.66, 0.009, 38.733]], "species": ["Ir", "Ir", "Ir", "Ir", "Ir", "Ir", "V", "V", "V", "Ir", "Ir", "N", "N", "N", "N", "N", "Ga", "Ga", "Ga", "Ga", "Ga", "N", "N", "N", "N", "N", "Al", "Al", "Al", "Al", "Al", "N", "N", "N", "N", "N", "Ga", "Ga", "Ga", "Ga", "Ga", "N", "N", "N", "N", "N", "Al", "Al", "Al", "Al", "Al", "N", "N", "N", "N", "N", "Ga", "Ga", "Ga", "Ga", "Ga", "N", "N", "N", "N", "N", "Al", "Al", "Al", "Al", "Al", "N", "N", "N", "N", "N", "Ga", "Ga", "Ga", "Ga", "Ga", "N", "N", "N", "N", "N", "Al", "Al", "Al", "Al", "Al", "N", "N", "N", "N", "N", "Ga", "Ga", "Ga", "Ga", "Ga", "Ir", "Ir", "Ir", "Ir", "Ir", "Ir", "V", "V", "V", "Ir", "Ir", "Ir", "Ir", "Ir", "Ir", "Ir", "Ir", "Ir", "V", "V", "V", "Ir", "Ir", "Ir", "Ir", "Ir", "Ir", "Ir", "Ir", "Ir", "V", "V", "V", "Ir", "Ir", "Ir"], "cartesian_positions_angstrom": [[-5.504, 1.382, -14.456], [-5.506, -1.342, -14.462], [-2.875, 1.364, -14.176], [-0.272, 1.372, -14.167], [-0.272, 4.124, -14.172], [-2.875, 4.116, -14.158], [-1.574, 2.724, -12.545], [-3.98, 0.023, -12.406], [-7.032, 2.752, -12.405], [-6.535, 0.033, -12.444], [-4.478, 2.738, -12.444], [-3.204, -0.003, -10.607], [-7.807, 2.722, -10.607], [-1.574, 2.707, -10.588], [-4.714, 2.721, -10.377], [-6.297, 0.0, -10.378], [-1.574, 4.552, -9.983], [-3.135, 1.804, -9.874], [-0.012, 1.806, -9.875], [-6.28, 1.802, -9.78], [-4.733, -0.923, -9.782], [-1.573, 4.543, -7.981], [-3.134, 1.807, -7.904], [-0.011, 1.807, -7.904], [-6.3, 1.821, -7.845], [-4.71, -0.903, -7.846], [-1.573, 2.731, -7.336], [-3.129, -0.0, -7.314], [-0.017, 0.0, -7.314], [-4.708, 2.718, -7.296], [-6.301, -0.006, -7.296], [-6.295, -0.005, -5.416], [-3.136, -0.001, -5.428], [-4.714, 2.719, -5.416], [-0.01, -0.0, -5.428], [-1.573, 2.733, -5.443], [-7.871, -0.908, -4.754], [-4.715, -0.908, -4.755], [-6.295, 1.816, -4.755], [-1.573, 4.538, -4.748], [-3.138, 1.816, -4.754], [-7.864, -0.908, -2.798], [-4.718, -0.908, -2.798], [-6.291, 1.816, -2.798], [-1.573, 4.54, -2.798], [-3.145, 1.816, -2.798], [-6.291, 0.0, -2.226], [-3.145, 0.0, -2.226], [-4.718, 2.724, -2.226], [0.0, 0.0, -2.226], [-1.573, 2.724, -2.226], [-6.291, 0.0, -0.334], [-3.145, 0.0, -0.334], [-4.718, 2.724, -0.334], [0.0, 0.0, -0.334], [-1.573, 2.724, -0.334], [-7.864, -0.908, 0.334], [-4.718, -0.908, 0.334], [-6.291, 1.816, 0.334], [-1.573, 4.54, 0.334], [-3.145, 1.816, 0.334], [-7.864, -0.908, 2.3], [-4.718, -0.908, 2.3], [-6.291, 1.816, 2.3], [-1.573, 4.54, 2.3], [-3.145, 1.816, 2.3], [-6.291, 0.0, 2.872], [-3.145, 0.0, 2.872], [-4.718, 2.724, 2.872], [0.0, 0.0, 2.872], [-1.573, 2.724, 2.872], [-6.29, -0.02, 4.761], [-3.147, -0.02, 4.76], [-4.718, 2.704, 4.761], [0.002, -0.021, 4.76], [-1.572, 2.702, 4.761], [-7.861, -0.931, 5.428], [-4.718, -0.93, 5.43], [-6.29, 1.794, 5.43], [-1.572, 4.518, 5.423], [-3.147, 1.793, 5.428], [-1.572, 4.494, 7.376], [-3.149, 1.767, 7.386], [-6.291, 1.769, 7.39], [-4.717, -0.955, 7.39], [-7.859, -0.957, 7.386], [-1.572, 2.676, 7.952], [-3.141, -0.054, 7.965], [-0.003, 5.394, 7.964], [-6.288, -0.048, 7.97], [-4.72, 2.675, 7.97], [-1.572, 2.649, 9.83], [-6.291, -0.07, 9.865], [-3.136, -0.083, 9.859], [-4.717, 2.653, 9.866], [-0.008, 5.364, 9.858], [-3.138, 1.738, 10.543], [-0.007, 1.739, 10.537], [-4.708, -0.978, 10.576], [-6.3, 1.746, 10.578], [-1.57, 4.437, 10.589], [-0.222, 4.163, 12.974], [-2.849, 4.166, 12.968], [-5.466, 1.395, 13.008], [-5.466, -1.33, 13.023], [-2.852, 1.445, 13.046], [-0.218, 1.441, 13.044], [-6.775, 0.07, 14.714], [-4.16, 2.786, 14.723], [-1.532, 0.007, 14.74], [-1.538, 2.825, 14.83], [-6.781, 2.748, 14.851], [-4.15, 0.033, 14.85], [-5.466, 1.4, 16.784], [-2.844, 4.124, 16.795], [-0.228, 1.406, 16.769], [-0.227, 4.12, 16.789], [-5.464, -1.323, 16.784], [-2.842, 1.402, 16.781], [-6.778, 0.028, 18.621], [-4.157, 2.757, 18.597], [-1.534, 0.044, 18.601], [-6.779, 2.762, 18.669], [-4.154, 0.037, 18.685], [-1.536, 2.754, 18.689], [-5.478, 1.4, 20.6], [-2.845, 4.116, 20.62], [-0.212, 1.386, 20.602], [-0.215, 4.117, 20.597], [-5.476, -1.33, 20.596], [-2.844, 1.39, 20.616], [-6.776, 0.031, 22.395], [-4.141, 2.746, 22.467], [-1.551, 0.034, 22.467], [-6.777, 2.752, 22.58], [-4.196, 0.036, 22.5], [-1.494, 2.749, 22.5]]}}], "notes_on_the_results": {"notes": ["the search could add or remove atoms at the chemical potentials given, as if from a reservoir, and the interface energy includes what that gained; had the two crystals been their only source, with pure elements left over or the alloy's proportions shifted, the same cells would give 2.35 J/m², or less if those elements reacted in turn"]}, "run_times": ["structure search with the learned potential PET-MAD, 2 runs (82 to 137 atoms): 451 to 792 s each on 16 vCPUs (AMD EPYC).", "r²SCAN relaxation in our DFT code, 2 runs (82 to 137 atoms): 131 to 268 s each on 16 vCPUs (AMD EPYC).", "r²SCAN single point in our DFT code (82 atoms): 480 s on 16 vCPUs (AMD EPYC).", "r²SCAN single point in our DFT code (137 atoms): 228 s on 16 vCPUs (AMD EPYC)."]}